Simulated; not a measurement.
{"formula": "Ni31Si12", "space_group": "P321", "property": "surface energy and work function", "of": {"face": "(1 0 -1 1)", "terminations": ["Ni (out of NiSi), with Si at 0.15 Å beneath it as cut", "Si (out of NiSi), with Ni at 0.11 Å beneath it as cut"]}, "method": {"name": "r²SCAN on a slab", "program": "dft", "known_error": "In our r²SCAN tests, work functions were 0.2 eV too low on average and up to 0.7 (37 faces of 16 crystals), and five elements' mean surface energies within 21% of measurement; compounds' are untested."}, "notes": ["The slab has no spin, so any moment that Ni would take up at the face is left out.", "The surface stress is rough: in our test on one face of a metal, it went from 0.8 to 1.9 N/m with the mesh and the thickness.", "The cut shares one plane's atoms unevenly between the two sides, and a face that ends in a whole plane can have very different values.", "The cut breaks 33.9 Ni–Ni (2.43 to 2.78 Å) and 31.6 Ni–Si (2.22 to 2.84 Å) bonds per nm², for the two new faces together.", "The slab's two sides differ, so its energy and stress are their means, and any pair of numbers is in the order of the terminations.", "The slab is bare and stoichiometric. A learned potential (PET-OMat) chose its cut and starting positions, from which r²SCAN relaxed it, with its middle held. A reconstruction may have been missed, and no other thickness was tried."], "values": {"mean_surface_energy_J_per_m2": 2.29, "work_function_eV": [4.81, 4.76], "mean_tensile_surface_stress_averaged_over_directions_N_per_m": 2.3, "outer_atoms_move_out_from_slab_middle_A": [{"Ni": -0.14}, {"Si": -0.14}]}, "structure": {"cell": {"a": 6.596, "c": 12.156}, "sites": [["Ni", "1a", 0, 0, 0], ["Ni", "2c", 0, 0, 0.4028], ["Ni", "2d", "1/3", "2/3", 0.0669], ["Ni", "2d", "1/3", "2/3", 0.573], ["Ni", "6g", 0.0335, 0.3577, 0.1949], ["Ni", "6g", 0.0364, 0.7022, 0.6979], ["Ni", "6g", 0.0604, 0.6921, 0.9036], ["Ni", "6g", 0.0792, 0.4127, 0.4047], ["Si", "2c", 0, 0, 0.207], ["Si", "2d", "1/3", "2/3", 0.2734], ["Si", "2d", "1/3", "2/3", 0.7748], ["Si", "3e", 0.3509, 0, 0], ["Si", "3f", 0.682, 0, 0.5]], "relaxed_in": "r²SCAN", "starting_structure": "a measured one from the Crystallography Open Database", "slab": {"atoms": 86, "thickness_A": 10.3, "surface_cell": {"a": 6.6, "b": 13.83, "gamma": 76.2}}}, "ground_state": {"method": "r²SCAN", "program": "dft", "energy_above_hull_meV_per_atom": 2, "magnetic_order": "none"}, "notes_on_the_results": {"notes": ["Another cut of this face gives 2.33 J/m², as the mean of its two sides.", "Another cut of this face gives 2.29 J/m², as the mean of its two sides."]}, "run_times": {"this_property": ["The learned potential PET-OMat, first guess at the structure, which DFT may not use (43 atoms): 10 s on 4 vCPUs (AMD EPYC).", "The learned potential PET-OMat, screening and relaxations of candidate slabs, 4 runs: from 57 s (at most 112 atoms, 1 face) to 4.1 min (at most 141 atoms, 2 faces) on 16 vCPUs, summing to 12 min.", "r²SCAN relaxation in a fixed cell, 5 runs (cell with vacuum): from 38 s (43 atoms, 36 k-points, 5 steps) to 4.3 min (86 atoms, 18 k-points, 5 steps) on 16 vCPUs (AMD EPYC), summing to 14 min.", "r²SCAN single point, 8 runs: from 44 s (43 atoms, 81 k-points, cell with vacuum) to 5.4 min (43 atoms, 540 k-points) on 16 vCPUs (AMD EPYC), summing to 27 min.", "Together these used 14 vCPU-hours.", "These runs were for 5 cuts of its faces together."]}}